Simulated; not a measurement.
{"formula": "AgMgInF6", "space_group": "P4_2nm", "property": "point defect", "of": {"defect": "Al on Mg's site"}, "method": {"name": "HSE06 supercell at one k-point, with the atoms held where r²SCAN left them after a search in PBEsol, and corrected for its size", "program": "VASP 6.6.1, with our DFT code for the band gap and the permittivities, and pydefect 0.10.1 for the correction"}, "notes": ["Charges from +1 to −1 were calculated, in a supercell of 72 atoms whose images lie 10.1 Å apart. There, at one mean-value k-point, away from Γ, VASP relaxed eleven defect structures with PBEsol, and then, with r²SCAN, the best at each charge that the defect held. A relaxation stops, often at its first step in the second functional, once it is predicted to gain under 4 meV more in the first or 8 meV in the second, and that gain is counted. One that runs out of steps may have up to 50 meV left. The size correction (after Kumagai and Oba) uses a static permittivity of 5.4 to 6.4 by axis.", "Only the nearest neighbours are listed, so longer bonds may be left out.", "The remaining notes are on the crystal's structure and ground state.", "r²SCAN puts Cu's and Ag's filled d levels too high, so such a compound's gap is typically 1 to 2 eV too narrow, and can close."], "caution": "Some of these results are doubtful; see the notes after them.", "values": {"host_band_gap_eV": 3.61, "stable_charges": null, "transition_levels": [{"charges": "+1/-1", "above_valence_band_eV": null, "below_conduction_band_eV": null}]}, "structure": {"cell": {"a": 5.036, "c": 9.84}, "sites": [["Ag", "2a", 0, 0, 0], ["Mg", "2a", 0, 0, 0.3309], ["In", "2a", 0, 0, 0.6697], ["F", "4c", 0.1721, 0.1721, 0.4954], ["F", "4c", 0.2102, 0.2102, 0.1954], ["F", "4c", 0.2222, 0.2222, 0.8083]], "relaxed_in": "r²SCAN", "starting_structure": "a calculated one from the Alexandria database"}, "ground_state": {"method": "r²SCAN", "program": "our DFT code", "energy_above_hull_meV_per_atom": 39, "magnetic_order": "none"}, "notes_on_the_results": {"notes": ["VASP then ran HSE06 on three of the defect's structures and on the perfect cell, with the atoms held. Those are the states that were stable in r²SCAN or might become so, and the hybrid hasn't tested any other charge. The valence-band top is the perfect cell's highest level, moved by r²SCAN's step from its k-point to the true top, and the gap of 3.6 eV is HSE06's by our DFT code.", "As the Fermi level rises through the gap, the defect's charge seems to go from +1 to −1. (+1/−1) isn't settled: at a charge of 0, the study in r²SCAN, with self-interaction taken out, traps its electron, and the hybrid binds it less than that study does, and by under 0.6 eV if at all, on a structure from that study. Whatever that state's energy, the charges +1 and −1 cross 3.26 eV above the valence-band top and 0.35 eV below the conduction-band bottom, so the donor level is at least that deep. The charge of −1 may not be stable at all, since the state at a charge of 0 may lie lower.", "Counting from the valence-band top, the study from r²SCAN's energies, in the same gap, has (+1/0) at 2.49 eV. That study's energy at a charge of 0 isn't plain r²SCAN's, whose self-interaction tends to spread a carrier. The trapped electron's energy is taken from its orbital, as calculated in the same structure without that carrier. Not all of that study's levels are settled.", "At a charge of +1, it has 6 F at 1.83 to 1.85 Å, where Mg had 6 F at 1.99 to 2.03 Å. At a charge of −1, it has 6 F at 1.73 to 1.89 Å, where Mg had 6 F at 1.99 to 2.03 Å, and lies 0.3 Å off the site, and 2 F atoms have moved 0.8 to 1.0 Å off their sites.", "With self-interaction taken out, the study in r²SCAN traps an electron 1.12 eV from the conduction-band bottom, at a charge of 0. Methods can differ by half an eV or more on such a carrier, even on one structure.", "At a charge of −1 the extra electrons spread widely from each of the search's usual starting structures that settled in PBEsol, whose conduction band lies too low. So four distorted starting structures were relaxed again at a k-point where that band lies 0.74 eV higher. The lowest structure that kept those electrons localised was relaxed in r²SCAN at the usual k-point, and kept them there too.", "These further numbers aren't settled. A state at a charge of 0 isn't counted, since a carrier is bound less than in r²SCAN with its self-interaction taken out. If it is counted, then by HSE06's own states, at +1, 0 and −1, the metastable (+1/0) lies 0.27 eV below the conduction-band bottom.", "No starting structure put a second electron into the first one's distortion, so a state with two may lie lower than any here, which would deepen its level or add one.", "HSE06 often makes so wide a gap too narrow, by a few tenths of an eV or, in the widest, by over 2 eV, so levels may lie further from one edge or both than is given, and one just inside the true gap may be missed."], "on_the_method": {"known_error": "Twenty donors' levels were 0.13 eV from measured ones on average, but the eight deeper than 0.1 eV were 0.3 off and the worst 1.2."}}, "run_times": {"this_property": ["Our DFT code, r²SCAN single point (18 atoms, 75 k-points): 11 s on 4 vCPUs (AMD EPYC).", "Our DFT code, HSE06 single point with band energies (18 atoms, 75 k-points, bands at 1 k-point): 77 s on 16 vCPUs (AMD EPYC).", "Our DFT code, r²SCAN single point with band energies (18 atoms, 64 k-points, bands at 4 k-points): 13 s on 4 vCPUs (AMD EPYC).", "Our DFT code, r²SCAN DFPT Γ-point phonons, permittivity and Born charges with their ground state (18 atoms, 64 k-points, further k-points of its own for the field's response): 54 s on 16 vCPUs (AMD EPYC).", "pydefect, finite-size charge corrections, 19 runs: 2 to 4 s each on 4 vCPUs, summing to 43 s.", "Its runs, timed or not, include those on the perfect crystal, and the semilocal search for the defect's structures."]}}